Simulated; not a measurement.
{"formula": "Mg2SiSe4", "space_group": "Pnma", "property": "band gap's change with temperature", "method": {"name": "the non-adiabatic theory of Allen, Heine and Cardona, with r²SCAN's electrons and harmonic phonons from displaced atoms in a supercell, and a learned potential's thermal expansion", "program": "VASP 6.6.1, with our DFT code for the Born charges, the electronic permittivity and the expansion's effect on the gap; UPET 0.3.1 for the learned potentials; phonopy 4.13.0 to test the phonons; and our own scripts for the force constants, the longest polar waves, Fröhlich's estimate and the expansion", "known_error": "In our tests on tetrahedral group IV, III–V and II–VI semiconductors, 12 slopes near 300 K were typically 12% off measurement, mostly too gentle, and 15 zero-point shifts 40% off (most against the values in Miglio et al., arXiv:2011.12765), mostly too large in size, but other crystals may err far more: in LiH the method missed nearly all of the gap's measured fall from 0 to 300 K."}, "notes": ["Each shift, and each change of the cell, is from the static crystal, whose atoms are at rest. A band edge's shift is positive upward in energy. The edges' wave vectors are the ground state's, and a real or warm crystal may order its valleys otherwise. Excitons, spin–orbit coupling and the phonons' anharmonicity are left out.", "The thermal expansion is by the quasi-harmonic approximation to first order, in the learned potential PET-OMAD, on a structure that the potential relaxed and DFT didn't. Its strains are put on the cell that is given, and DFT gives their effect on the gap.", "Such potentials' expansions are typically 10 to 20% off measurement, and sometimes far more, and they often err on which axis expands more.", "The phonons were calculated in one supercell, of 56 atoms and with one wave vector for its electrons, and interpolated to a mesh of 6×10×12, with a correction for longer polar waves.", "A broadening of the levels by 20 meV leaves the polar phonons' part of the slope unsure by about 20%, and usually too steep.", "Fröhlich's binding, αħω, is what the field of the polar phonons alone would give a carrier at its band edge, and is only for comparison. Its mass is the square of the mean of √m over directions and over the edge's bands, a polar phonon's energy from the edge.", "The gap at 300 K is the ground state's gap plus the shift, so it has that gap's error.", "The remaining notes are on the crystal's structure and ground state.", "The gap in r²SCAN is typically 20 to 30% too narrow, by our tests."], "values": {"slope_at_300_K_meV_per_K": -0.52, "zero_point_shift_meV": -139, "shift_at_300_K_meV": -234, "change_from_0_to_300_K_meV": -95, "band_gap_at_300_K_in_r²SCAN_eV": 2.39, "by_vibrations_at_a_fixed_lattice": {"slope_at_300_K_meV_per_K": -0.53, "zero_point_shift_meV": -144, "shift_at_300_K_meV": -241}, "by_thermal_expansion": {"slope_at_300_K_meV_per_K": 0.01, "zero_point_shift_meV": 5, "shift_at_300_K_meV": 6}, "valence_edge_at_a_fixed_lattice": {"at": "Γ", "slope_at_300_K_meV_per_K": 0.31, "zero_point_shift_meV": 78, "shift_at_300_K_meV": 139}, "conduction_edge_at_a_fixed_lattice": {"at": "Γ", "slope_at_300_K_meV_per_K": -0.21, "zero_point_shift_meV": -65, "shift_at_300_K_meV": -102}, "frohlich_coupling": {"hole": 1.5, "electron": 1.1}, "frohlich_binding_meV": {"hole": 56, "electron": 42}, "frohlich_mass_m_e": {"hole": 0.87, "electron": 0.5}, "mean_electronic_permittivity": 5.5, "mean_static_permittivity": 10.1, "mean_polar_phonon_meV": 37, "mean_phonon_meV": 24, "rms_displacement_along_one_axis_pm": {"Mg": {"0 K": 6.4, "300 K": 12.1}, "Si": {"0 K": 4.9, "300 K": 9.4}, "Se": {"0 K": 4.4, "300 K": 10.0}}, "volume_change_in_a_learned_potential_percent": {"0 K": 0.54, "300 K": 1.18}, "axes_change_at_300_K_in_a_learned_potential_percent": {"a": 0.34, "b": 0.57, "c": 0.26}}, "structure": {"cell": {"a": 13.405, "b": 7.831, "c": 6.254}, "sites": [["Mg", "4a", 0, 0, 0], ["Mg", "4c", 0.2318, 0.25, 0.4939], ["Si", "4c", 0.4111, 0.25, 0.9045], ["Se", "4c", 0.0677, 0.25, 0.7431], ["Se", "4c", 0.4076, 0.25, 0.2646], ["Se", "8d", 0.1673, 0.5212, 0.2491]], "relaxed_in": "r²SCAN", "starting_structure": "a calculated one from the Materials Project"}, "ground_state": {"method": "r²SCAN", "program": "our DFT code", "energy_above_hull_meV_per_atom": 0, "band_gap_eV": 2.62, "magnetic_order": "none"}, "notes_on_the_results": {"notes": ["A second learned potential, PET-MAD, gives its own expansion, likewise of a structure that it relaxed, which moves the gap by +4 meV at 0 K and +7 meV at 300 K, with a slope of +0.013 meV/K.", "Halving that mesh moves the shifts at 0 and 300 K by 19 and 8 meV, and the slope by 0.06 meV/K.", "In VASP's runs for the vibrations, the gap between the wave vectors of the ground state's edges is 2.61 eV before any shift."]}, "run_times": {"this_property": ["Our DFT code, r²SCAN single point (28 atoms, 24 k-points): 21 s on 4 vCPUs (AMD EPYC).", "Our DFT code, r²SCAN single point, 7 runs (28 atoms, 72 k-points): 15 to 21 s each on 16 vCPUs (AMD EPYC), summing to 2.0 min.", "Our DFT code, r²SCAN DFPT permittivity and Born charges with their ground state (28 atoms, 24 k-points, further k-points of its own for the field's response): 80 s on 16 vCPUs (AMD EPYC).", "The learned potential PET-OMAD, relaxation, and quasi-harmonic phonons in supercells (28-atom unit cell): 9.5 min on 4 vCPUs (AMD EPYC).", "Our DFT code, r²SCAN single point with band energies, 7 runs (28 atoms, 18 k-points, bands at 33 k-points): 15 to 20 s each on 16 vCPUs (AMD EPYC), summing to 2.1 min.", "The learned potential PET-MAD, relaxation, and quasi-harmonic phonons in supercells (28-atom unit cell): 8.2 min on 4 vCPUs (Intel Xeon)."]}}